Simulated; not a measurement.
{"formula": "SrGa2S4", "space_group": "Fddd", "property": "relaxed structure and ground state", "method": {"name": "HSE06", "program": "VASP 6.6.1", "in_general": "The crystal is relaxed with density functional theory in VASP, a plane-wave PAW code, using HSE06, a hybrid functional with a quarter of exact exchange at short range, with spin. DFT starts from a learned potential's guess (PET-MAD or PET-OMat) where that lies near the starting structure, and from the starting structure too where the guess goes far. A few collinear magnetic orders are tried wherever a moment survives, and the relaxation keeps the starting symmetry unless such an order lowers it. All this is at 0 K, for perfectly ordered crystals, without zero-point energy, spin–orbit coupling, a Hubbard U or long-range dispersion forces. VASP gives the energies, forces and stresses, and our own optimiser moves the atoms and the cell, with the stress corrected for the finite cutoff."}, "values": {"volume_Å3_per_atom": 23.84, "density_g_per_cm3": 3.54, "formation_energy_eV_per_atom": -1.315, "magnetic_order": "none"}, "structure": {"origin_choice": 2, "cell": {"a": 12.263, "b": 20.624, "c": 21.113}, "sites": [["Sr", "8a", 0.125, 0.125, 0.125], ["Sr", "8b", 0.125, 0.125, 0.625], ["Sr", "16g", 0.125, 0.125, 0.3733], ["Ga", "32h", 0.0862, 0.3035, 0.2498], ["Ga", "32h", 0.1235, 0.2631, 0.7505], ["S", "32h", 0.0011, 0.0001, 0.9186], ["S", "32h", 0.0011, 0.2503, 0.6689], ["S", "32h", 0.0061, 0.3455, 0.499], ["S", "32h", 0.0155, 0.077, 0.751]], "relaxed_in": "HSE06", "starting_structure": "a calculated one from the Materials Project", "before_relaxation": {"space_group": "Fddd", "origin_choice": 2, "cell": {"a": 12.242, "b": 20.575, "c": 20.993}, "sites": [["Sr", "8a", 0.125, 0.125, 0.125], ["Sr", "8b", 0.125, 0.125, 0.625], ["Sr", "16g", 0.125, 0.125, 0.3733], ["Ga", "32h", 0.0857, 0.3034, 0.2499], ["Ga", "32h", 0.1235, 0.2628, 0.7504], ["S", "32h", 0.001, 0, 0.9179], ["S", "32h", 0.0011, 0.2503, 0.6683], ["S", "32h", 0.0061, 0.3452, 0.499], ["S", "32h", 0.0149, 0.0772, 0.751]]}}, "notes_on_the_results": {"notes": ["Relaxed SrGa₂S₄: space group Fddd, 56 atoms in the primitive cell, 23.84 Å³ per atom, 3.54 g/cm³", "Neighbours: Sr1, Sr2 and Sr3 have 8 S at 3.12 to 3.15 Å. Ga1 and Ga2 have 4 S at 2.25 to 2.30 Å [GaS₄, with angles of 96 to 124°]. S1 and S2 have 2 Ga at 2.30 Å (83 to 84° apart) and 2 Sr at 3.12 to 3.15 Å. S3 and S4 have 2 Ga at 2.25 to 2.30 Å (114° apart) and 2 Sr at 3.13 to 3.14 Å. The shortest Ga–Ga distance is 3.06 Å and Sr–Ga 3.89 Å.", "Formation energy: −1.315 eV per atom, from fcc Sr (space group Fm-3m), α-Ga (space group Cmce) and orthorhombic S₈ (space group Fddd).", "Magnetism: no moments.", "r²SCAN had relaxed the crystal to 23.71 Å³ per atom.", "Band gap (HSE06): no result, since the search for the band edges couldn't be completed."]}, "run_times": {"this_calculation": ["The learned potential PET-MAD, first guess at the structure, which DFT may not use (56 atoms): 9 s on 4 vCPUs (AMD EPYC).", "The learned potential PET-OMat, finite-difference Hessian to precondition DFT's relaxation, 2 runs (56 atoms): 11 to 13 s each on 4 vCPUs (AMD EPYC).", "Our DFT code, r²SCAN relaxation (56 atoms, 16 k-points, 5 steps): 50 s on 16 vCPUs (AMD EPYC).", "Our DFT code, r²SCAN relaxation (56 atoms, 1 k-point, 4 steps): 15 s on 4 vCPUs (AMD EPYC)."]}}